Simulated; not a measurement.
{"formula": "SrBi2Al2O7", "space_group": "R32", "property": "dielectric response", "method": {"name": "r²SCAN perturbation theory, at 0 K", "program": "dft", "known_error": "In our tests of r²SCAN on salts of Pb or Bi, without spin–orbit coupling, the static permittivity was typically 17% from the measured one and up to 68% (12 crystals), and no electronic permittivity under 10 was compared with a measurement."}, "notes": ["The indices and the reflectance, at normal incidence, hold well below the gap and above the vibrations, and the polarisability is by Clausius and Mossotti's relation. A single permittivity is a mean over directions, and the single index and the reflectance follow from the mean electronic permittivity. The principal indices are listed lowest first, and the birefringence is their spread.", "Tensors have x along a and y in the plane of a and b, and a Born tensor is that of the atom at its site's listed position, with a row for each direction of the field. An element's sites are numbered in the structure's order.", "The listed frequencies are harmonic, at Γ and transverse, with each degenerate set given once. Stability away from Γ wasn't calculated.", "The static permittivity is for a cell that keeps its shape, so it leaves out any part from a piezoelectric strain.", "The remaining notes are on the crystal's structure and ground state.", "With spin–orbit coupling a gap in r²SCAN is usually too narrow, so it needn't be nearer the real one than the gap without."], "structure": {"cell": {"a": 5.433, "c": 23.368}, "sites": [["Sr", "3a", 0, 0, 0], ["Bi", "6c", 0, 0, 0.2178], ["Al", "6c", 0, 0, 0.4254], ["O", "3b", 0, 0, 0.5], ["O", "18f", 0.0094, 0.3777, 0.0681]], "relaxed_in": "r²SCAN", "starting_structure": "a calculated one from the Open Quantum Materials Database"}, "values": {"static_permittivity": 11.5, "electronic_permittivity": 3.43, "ionic_permittivity": 8.1, "refractive_index": 1.85, "principal_refractive_indices": [1.755, 1.899, 1.899], "birefringence": 0.144, "reflectance_below_the_gap": 0.089, "electronic_polarisability_Å3_per_formula_unit": 21.3, "static_permittivity_tensor": [[14.2, 0, 0], [0, 14.2, 0], [0, 0, 6.18]], "electronic_permittivity_tensor": [[3.6, 0, 0], [0, 3.6, 0], [0, 0, 3.08]], "born_charges_e": [{"site": "Sr", "mean": 2.69, "tensor": [[2.42, 0, 0], [0, 2.42, 0], [0, 0, 3.22]]}, {"site": "Bi", "mean": 2.82, "tensor": [[3.19, 0.05, 0], [-0.05, 3.19, 0], [0, 0, 2.08]]}, {"site": "Al", "mean": 2.53, "tensor": [[2.83, 0.5, 0], [-0.5, 2.83, 0], [0, 0, 1.95]]}, {"site": "O1", "mean": -1.99, "tensor": [[-1.9, 0, 0], [0, -1.9, 0], [0, 0, -2.16]]}, {"site": "O2", "mean": -1.9, "tensor": [[-2.57, -0.52, 0.66], [-0.31, -1.61, -0.11], [0.4, -0.2, -1.52]]}], "infrared_active_frequencies_cm-1": [36, 69, 126, 155, 175, 205, 235, 259, 346, 382, 518, 528, 535, 707, 716, 717, 926], "permittivity_that_each_adds": [3.17, 0.93, 1.12, 0.58, 0.12, 0.54, 0.02, 0.0, 0.19, 0.16, 0.18, 0.28, 0.29, 0.0, 0.21, 0.29, 0.04], "other_optical_frequencies_cm-1": [95, 243, 421, 639, 723], "highest_polar_longitudinal_frequency_cm-1": 948}, "ground_state": {"method": "r²SCAN", "program": "dft", "energy_above_hull_meV_per_atom": 63, "magnetic_order": "none"}, "notes_on_the_results": {"notes": ["Of the 8.10 that the ions add to the mean permittivity, 3.17 comes from the vibration at 36 cm⁻¹ (kinetic energy 48% Bi and 44% O), 1.12 from that at 126 cm⁻¹ (81% Sr and 10% O) and 0.93 from that at 69 cm⁻¹ (47% O and 46% Bi). The polar vibrations' mean frequency, weighted by what each adds and taken over inverse squares, is 54 cm⁻¹.", "The lowest optical vibration's kinetic energy is 48% Bi and 44% O, and the highest one's 82% O and 18% Al.", "The remaining notes are on the crystal's structure and ground state.", "Without spin–orbit coupling, a wide gap in r²SCAN of an oxide of Bi is typically within about 10% of the measured edge of absorption."]}, "run_times": {"this_property": ["r²SCAN DFPT Γ-point phonons, permittivity and Born charges with their ground state (12 atoms, 49 k-points, further k-points of its own for the field's response): 17 s on 16 vCPUs (AMD EPYC)."]}}